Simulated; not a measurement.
{"formula": "Ni3Pd3S8", "space_group": "R-3m", "property": "electric field gradients and quadrupole couplings", "method": {"name": "r²SCAN", "program": "our DFT code", "known_error": "In our tests on 74 crystals, none a known magnet or with a U, 83 quadrupole couplings lay typically 10% from the measured ones, but small ones can be far off, and in four salts with nearly degenerate d orbitals Fe's Mössbauer splittings were mostly 1.6 to 3 times too large."}, "notes": ["The gradients are for atoms at rest. Vzz is the tensor's principal value of largest size. A coupling is the size of eQVzz/h, for the isotope's tabulated quadrupole moment Q (Stone, IAEA, INDC(NDS)-0833, 2021). A site's number counts its element's sites in the structure's order.", "The gradient at Ni is less sure than the known error says. In our repeats of gradients over 0.3 × 10²¹ V/m² that passed our other checks, our DFT code's and VASP's sizes differed by over a quarter at 17 of 48 sites of Ni and 12 of 44 of Ir, against 4% of all others.", "The gradients are those of the magnetic state, whose order, uneven filling of the orbitals or slight distortion can give a site a gradient or an asymmetry that the structure's symmetry forbids. Where it makes a site's atoms differ, the largest is given. An NQR line leaves out the hyperfine field of that order, which would split it."], "caution": "Some of these results are doubtful; see the notes after them.", "structure": {"cell": {"a": 6.842, "c": 17.102}, "sites": [["Ni", "9d", 0.5, 0, 0.5], ["Pd", "3a", 0, 0, 0], ["Pd", "6c", 0, 0, 0.3727], ["S", "6c", 0, 0, 0.2361], ["S", "18h", 0.1519, 0.8481, 0.0918]], "relaxed_in": "r²SCAN", "starting_structure": "a calculated one from the Alexandria database"}, "values": {"sites": {"Ni": {"Vzz_1e21_V_per_m2": -1.37, "asymmetry": 0.76, "isotope": "61Ni", "quadrupole_coupling_size_MHz": 5.38, "highest_NQR_line_MHz": 2.94}, "Pd1": {"Vzz_1e21_V_per_m2": null}, "Pd2": {"Vzz_1e21_V_per_m2": null}, "S1": {"Vzz_1e21_V_per_m2": 1.07, "asymmetry": 0.0, "Vzz_axis": "along c (towards a neighbouring Pd)", "isotope": "33S", "quadrupole_coupling_size_MHz": 1.79, "highest_NQR_line_MHz": 0.894}, "S2": {"Vzz_1e21_V_per_m2": 1.83, "asymmetry": 0.49, "Vzz_axis": "at right angles to c", "isotope": "33S", "quadrupole_coupling_size_MHz": 3.07, "highest_NQR_line_MHz": 1.6}}}, "ground_state": {"method": "r²SCAN", "program": "our DFT code", "energy_above_hull_meV_per_atom": 69, "magnetic_order": "ferromagnetic", "kind_of_order_is_decided_in_this_method": false}, "notes_on_the_results": {"notes": ["In 10²¹ V/m², Vzz comes out as −2.95 (asymmetry 0.00) at Pd1 and −2.35 (asymmetry 0.00) at Pd2. That isn't given as a value, since it's what is left of large parts that cancel, on which our codes have disagreed.", "By Löwdin's projections, S1's p orbital along the axis of Vzz holds 1.50 electrons, and the two across it 1.52 each on average; S2's p orbital along the axis of Vzz holds 1.47 electrons, and the two across it 1.51 each on average. These counts move charge from anions to cations, so they compare only between sites with like neighbours, and to about 0.03 electron. In our tests an imbalance of under 0.2 electron followed the gradient poorly.", "At Ni, a coarser mesh of k-points may change the gradient by up to a quarter, or by 0.04 × 10²¹ V/m² where it is small.", "The remaining notes are on the crystal's structure and ground state.", "The magnetic order is undecided, since the lowest states are too close to rank with confidence. DFT often gives a metal weak moments that the real one lacks, so this one's may not be real."]}, "run_times": {"this_property": ["Our DFT code, r²SCAN single point with electric field gradients, 2 runs (14 atoms, spin-polarised): 31 s (432 k-points) and 60 s (1,024 k-points) on 16 vCPUs (AMD EPYC).", "Our DFT code, r²SCAN single point (14 atoms, 8×8×8 k-mesh, spin-polarised): 64 s on 16 vCPUs (Intel Xeon).", "Together these used 41 vCPU-minutes."]}}